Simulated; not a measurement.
{"formula": "TaAg2Au8", "space_group": "Immm", "property": "plasma frequency and Fermi velocity", "method": {"name": "r²SCAN", "program": "The DFT code and BoltzTraP2 26.3.1", "known_error": "In our tests on 28 metals, its plasma frequencies missed the measured ones by 13% in the median and were mostly too high, most of all in the magnets Fe and FeSn, at 1.7 and 2.6 times the measured."}, "notes": ["BoltzTraP2 interpolated the bands from 188 irreducible k-points. The sums over the Fermi surface are at 300 K, without spin–orbit coupling. The plasma frequency is Drude's, unscreened. All electrons are taken to have one mean free path λ, which isn't calculated. Correlations that make electrons heavier are left out."], "values": {"plasma_frequency_eV": 3.58, "rms_fermi_velocity_1e5_m_per_s": 4.89, "resistivity_times_mean_free_path_1e-16_ohm_m2": 20.8, "lowest_plasma_frequency_eV": 3.25, "highest_plasma_frequency_eV": 3.93, "resistivity_times_mean_free_path_along_best_axis_1e-16_ohm_m2": 17.6, "resistivity_times_mean_free_path_along_worst_axis_1e-16_ohm_m2": 27.7}, "structure": {"cell": {"a": 4.039, "b": 8.654, "c": 11.559}, "sites": [["Ta", "2a", 0, 0, 0], ["Ag", "4i", 0, 0, 0.36], ["Au", "4h", 0, 0.267, 0.5], ["Au", "4j", 0.5, 0, 0.1755], ["Au", "8l", 0, 0.2465, 0.1642]], "relaxed_in": "r²SCAN", "starting_structure": "a calculated one from the Alexandria database"}, "ground_state": {"method": "r²SCAN", "program": "dft", "energy_above_hull_meV_per_atom": 98, "magnetic_order": "none"}, "notes_on_the_results": {"notes": ["The plasma frequency is 3.93 eV along b, 3.53 along a and 3.25 along c, with a root mean square of 3.58. On their own k-mesh, these sums have 0.38 states per eV and atom at the Fermi level.", "The resistivity times λ is 17.6 × 10⁻¹⁶ Ω m² along b, 19.4 along a and 27.7 along c, with a harmonic mean of 20.8."]}, "run_times": {"this_property": ["r²SCAN single point with band energies, 3 runs (11 atoms, 288 k-points): from 16 s (bands at 76 k-points) to 58 s (bands at 320 k-points) on 16 vCPUs (Intel Xeon), summing to 95 s.", "BoltzTraP2, band interpolation and Boltzmann transport, 2 runs (11 atoms, 6 bands): 7 s (76 irreducible k-points) and 7 s (188 irreducible k-points) on 4 vCPUs (AMD EPYC).", "Together these used 26 vCPU-minutes."]}}